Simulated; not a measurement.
{"reaction": "[Y(H₂O)₈]³⁺ + C₂O₄²⁻ ⇌ [Y(C₂O₄)(H₂O)₇]⁺ + H₂O", "what": "Binding of C₂O₄²⁻, to give Y(III) with 1 × oxalate, at a net charge of +1", "ligand": {"name": "oxalate", "as_a_neutral_molecule": "C₂H₂O₄", "SMILES_without_its_movable_protons,_and_with_its_donors_numbered": "[O-:1]C(=[O:2])C([O-:3])=[O:4]"}, "about": "An equilibrium in water at 25 °C and infinite dilution, of the sort that decides what wet etches, cleans and polishes dissolve and keep in solution. A complex here has one central atom, and is given in its lowest form found, with whatever number of bound waters that has. Ions and ligands are crossed to fill series, so many of these species would really precipitate, polymerise or react further, or form too slowly to be seen, and none of that is considered.", "series": ["Binding of C₂O₄²⁻, to give M(III) with 1 × oxalate, at a net charge of +1", "Binding of L, with a charge of −2, to give Y(III) with 1 × L, at a net charge of +1", "Binding of C₂O₄²⁻, to give Y(III) with n × oxalate, at a net charge of +3 − 2n"], "method": {"solvent": "There are two models of the water, both inside a continuum. The fuller one gives each solute 12 explicit outer waters, beyond any that are bound to its centre. The other has no outer waters. The continuum has no hydrogen bonds, and hydrates small or highly charged ions too weakly, so without outer waters a reaction that neutralises charge is often too favourable by many powers of ten.", "structures": "The learned potential OrbMol-v2, with a cheap continuum and corrections from DFT, searched the number of bound waters, the donors, the protons' places, the shape and the conformation. The lowest forms were then relaxed in B3LYP-D4 by PySCF, in C-PCM water with SMD's radii, with def2-SVP on H to F, def2-TZVP on heavier atoms (less the main groups' f functions), and diffuse functions on N, chalcogens and halogens. They were ranked by their free energy in ωB97M-V, the main method, less 8 kJ/mol for each bound water, which is our estimate of its gain from outer waters. The lowest was given outer waters, as were any close second and any likely form with one or two more bound waters, which may last only among outer ones. The lowest of those was then taken, by that method and the potential's vibrations, or by DFT's own where those were in doubt. It's used in every method. The model with no outer waters uses the form from which that cluster was begun, which needn't be its own lowest. Except under its clusters, a species is described below as it is with no outer waters.", "outer_waters": "The learned potential searched about 250 arrangements of the outer waters on that form, and B3LYP-D4 relaxed the whole of the likeliest cluster in which the solute keeps its protons and ligands. Its vibrations are from one-sided differences of DFT's forces, less the potential's estimate of their anharmonic error. A solute X has the chemical potential of X(H₂O)₁₂, less that of (H₂O)₁₂ at a twelfth of the liquid's concentration. One minimum so stands for the liquid's many arrangements. Bound waters may come off as it relaxes, which leaves more than 12 outer ones, and those further ones are subtracted at water's own chemical potential. The solute's conformation isn't searched again among the waters, so it may keep an inner hydrogen bond that they would really open. A free ligand, or an ion with only water's ligands, usually has the mean of two or three independent searches. Any CCSD(T) value with outer waters is ωB97M-V's, plus what CCSD(T) changes in the reaction without them, in which each proton is for this counted as H₃O⁺ less H₂O. There is none if a species has another form among the waters.", "free_energies": "All methods share the terms for nuclear motion: a rigid rotor with B3LYP-D4's unscaled harmonic vibrations, from differences of its forces, with Grimme's free-rotor entropy for modes under about 100 cm⁻¹. Small imaginary wavenumbers, which waters' nearly free turns often give, count as real. The terms include the spin's multiplicity and the symmetry number, which for a complex and its clusters is that of its donors on the nearest ideal polyhedron, halved if it's chiral and its ligand isn't. A linear complex has the whole molecule's, if that is larger. Other forms, conformers and orbital degeneracy aren't counted. Solutes are at 1 mol/L, and water is the pure liquid.", "energies": "Final energies are single points by PySCF, in the def2-TZVPD basis with density fitting, in SMD's continuum of water at 25 °C, with SMD18's radii for Br and I and at least 2 Å for each metal. Elements past Kr have def2's scalar-relativistic core potentials, and there is no other relativity, no spin–orbit coupling and no counterpoise correction. The second continuum is C-PCM, with 1.2 times the van der Waals radii (1.32 Å for H, and at least 2.4 Å for metals) and no surface tensions. The values in a vacuum are on the same structures. There most ions with two or more negative charges don't bind their last electrons, which only the basis holds in.", "water": "With outer waters, a water molecule's chemical potential is the step from (H₂O)₁₂ to (H₂O)₁₃, by the means of about 16 searches of each. Without them, it's that of one molecule in the continuum, at 55.34 mol/L.", "properties": "Charges, spins and Wiberg's bond orders are of ωB97M-V's orbitals in SMD, in intrinsic atomic orbitals that are built on the free atoms' Hartree–Fock orbitals. The frontier levels are that calculation's too, where the lowest empty one is often a diffuse state, and the dipole is about the centre of mass.", "tests": "Of 464 species that were searched again with twice the starts, 13 came out over 14 kJ/mol lower with outer waters, which is 2.5 powers of ten in a constant, and 13 as much higher. The largest fall was 25 kJ/mol. Of 925 searches of outer waters on ions that had several, 1 ended over 25 kJ/mol above their middle one, or the lower of two. Such a stray is left out, but wouldn't be noticed in a complex with a ligand, which nearly always has only one. In 189 reactions with no outer waters, ωB97M-V/def2-QZVPPD was 2.9 kJ/mol from the main method on average (4.2% of their free energies' mean size). In 189 reactions with no outer waters, ωB97M-V by Psi4 was 0.9 kJ/mol from the main method on average (1.3% of their free energies' mean size).", "runs": "The runs below include those on rival forms, whose warnings needn't apply to the forms that are used."}, "results": [{"model": "with 12 outer waters", "equation": "[Y(H₂O)₈]³⁺ + C₂O₄²⁻ ⇌ [Y(C₂O₄)(H₂O)₇]⁺ + H₂O", "known_error": "Against 553 binding constants that were measured, or follow from measured constants, ωB97M-V's values with 12 outer waters were 2.5 powers of ten off on average (50% of their mean size), with a mean error of +1.8. The other methods' average misses were: PBE0-D3(BJ) 3.3, r²SCAN-D4 2.9, CCSD(T) 2.5 (on 131). Between like-charged cases that differ only in the ion or the ligand, the 2741 changes were off by 67% of their measured mean size, and 92% of the 1754 of a power of ten or more had the right sign. Within one oxidation state, the 2708 changes were off by 67% of their measured mean size, and 92% of the 1736 of a power of ten or more had the right sign. The check of ωB97M-V, whose marks were 2 powers of ten, 50% and 85%, was missed. For the 172 with a ligand that we class, like this one, as binding by two donors, the mean error was +2.3, with a standard deviation of 1.8. For the 22 with this case's charges, the mean error was +1.6, with a standard deviation of 1.7. For the 5 with this ion, the mean error was +0.7, with a standard deviation of 1.1. For the 9 with this ligand, the mean error was +1.9, with a standard deviation of 1.5.", "scatter": "Independent searches of one solute's outer waters scatter by about 6 kJ/mol, which here is a standard deviation of about 1.4 in the value.", "log₁₀ K of binding": {"ωB97M-V": 8.7, "PBE0-D3(BJ)": 7.1, "r²SCAN-D4": 8.3}, "agreement": "The 3 methods agree in sign, and span 1.6, or 18% of ωB97M-V's value. They share the structures and the model of the water, whose errors aren't in that spread."}, {"model": "with no outer waters", "equation": "[Y(H₂O)₈]³⁺ + C₂O₄²⁻ ⇌ [Y(C₂O₄)(H₂O)₇]⁺ + H₂O", "known_error": "Against 553 binding constants that were measured, or follow from measured constants, ωB97M-V's values with no outer waters were 9.3 powers of ten off on average (185% of their mean size), with a mean error of +9.3. The other methods' average misses were: PBE0-D3(BJ) 10.0, r²SCAN-D4 10.1, LC-ωPBE-D3(BJ) 10.4, CCSD(T) 9.1 (on 188). Between like-charged cases that differ only in the ion or the ligand, the 2741 changes were off by 121% of their measured mean size, and 93% of the 1754 of a power of ten or more had the right sign. Within one oxidation state, the 2708 changes were off by 120% of their measured mean size, and 93% of the 1736 of a power of ten or more had the right sign. The check of ωB97M-V, whose marks were 2 powers of ten, 50% and 85%, was missed. For the 172 with a ligand that we class, like this one, as binding by two donors, the mean error was +9.8, with a standard deviation of 4.6. For the 22 with this case's charges, the mean error was +14.4, with a standard deviation of 6.3. For the 5 with this ion, the mean error was +8.9, with a standard deviation of 4.3. For the 9 with this ligand, the mean error was +8.8, with a standard deviation of 1.9.", "log₁₀ K of binding": {"ωB97M-V": 12.8, "PBE0-D3(BJ)": 11.4, "r²SCAN-D4": 12.9, "LC-ωPBE-D3(BJ)": 11.4}, "agreement": "The 4 methods agree in sign, and span 1.5, or 12% of ωB97M-V's value. They share the structures and the model of the water, whose errors aren't in that spread.", "in_another_continuum": {"ωB97M-V in C-PCM": 23.2}}], "free_energy's_parts_kJ_per_mol": {"ωB97M-V energy in a vacuum": -2230.8, "ωB97M-V SMD solvation": 2126.0, "B3LYP-D4 nuclear motion, with spin and symmetry": 31.9, "total with no outer waters": -73.0, "ωB97M-V change to the model with outer waters": 23.2, "total with 12 outer waters": -49.7}, "species": [{"species": "[Y(H₂O)₈]³⁺", "spin": "singlet", "coordination_number": 8, "shape": "square antiprismatic", "bonds_to_the_centre": [{"donor": "H₂O", "B3LYP-D4_lengths_Å": [2.389, 2.391, 2.397, 2.399, 2.399, 2.401, 2.405, 2.406], "ωB97M-V_bond_orders": [0.32, 0.32, 0.32, 0.32, 0.32, 0.32, 0.31, 0.31]}], "ωB97M-V_charges_e": {"Y": 1.52, "H₂O, on average": 0.18}, "most_positive_proton": {"on": "O", "ωB97M-V_charge_e": 0.436, "B3LYP-D4_bond_length_Å": 0.971}, "ωB97M-V_levels_eV": {"highest filled": -12.444, "lowest empty": 0.208}, "ωB97M-V_dipole_D": 4.04, "ωB97M-V_SMD_solvation_energy_kJ_per_mol": -1834.4, "B3LYP-D4_zero_point_energy_kJ_per_mol": 503.0, "symmetry_number": 8, "searched": {"relaxations by the learned potential": 264, "constitutions ranked by DFT": 12, "forms that DFT began to relax": 6}, "other_forms": [{"form": "[Y(H₂O)₉]³⁺", "spin": "singlet", "shape": "tricapped trigonal prismatic", "donors": {"H₂O": 9}, "free_energy_above_it_with_no_outer_waters_kJ_per_mol": {"ωB97M-V": 13.3, "PBE0-D3(BJ)": 19.5, "r²SCAN-D4": 11.7, "LC-ωPBE-D3(BJ)": 20.9}}], "forms_compared_with_outer_waters": {"about": "Each is from its own search, and as DFT left it. Their free energies are by ωB97M-V and the learned potential's vibrations, and are unsure by about 10 kJ/mol. ", "forms": [{"form": "[Y(H₂O)₈]³⁺", "spin": "singlet", "shape": "square antiprismatic", "donors": {"H₂O": 8}, "free_energy_kJ_per_mol": 0}, {"form": "[Y(H₂O)₉]³⁺", "spin": "singlet", "shape": "tricapped trigonal prismatic", "donors": {"H₂O": 9}, "free_energy_kJ_per_mol": 8}]}, "its_clusters_with_outer_waters": [{"hydrogen_bonds_given_to_the_outer_waters": 13, "hydrogen_bonds_taken_from_them": 3, "ωB97M-V_charge_on_them_e": 0.74, "B3LYP-D4_bonds_to_the_centre_Å": {"H₂O": [2.378, 2.38, 2.394, 2.396, 2.405, 2.412, 2.413, 2.464]}, "ωB97M-V_chemical_potential_less_that_with_no_outer_waters_kJ_per_mol": -17.4}, {"hydrogen_bonds_given_to_the_outer_waters": 15, "hydrogen_bonds_taken_from_them": 4, "ωB97M-V_charge_on_them_e": 0.79, "B3LYP-D4_bonds_to_the_centre_Å": {"H₂O": [2.383, 2.395, 2.408, 2.412, 2.413, 2.431, 2.438, 2.44]}, "ωB97M-V_chemical_potential_less_that_with_no_outer_waters_kJ_per_mol": -18.0}]}, {"species": "C₂O₄²⁻", "spin": "singlet", "ωB97M-V_most_negative_donor's_charge_e": -0.78, "ωB97M-V_levels_eV": {"highest filled": -8.676, "lowest empty": 1.176}, "ωB97M-V_dipole_D": 0.0, "ωB97M-V_SMD_solvation_energy_kJ_per_mol": -932.7, "B3LYP-D4_zero_point_energy_kJ_per_mol": 61.3, "symmetry_number": 4, "searched": {"relaxations by the learned potential": 176, "constitutions ranked by DFT": 1, "forms that DFT began to relax": 2}, "its_clusters_with_outer_waters": [{"hydrogen_bonds_given_to_the_outer_waters": 0, "hydrogen_bonds_taken_from_them": 8, "ωB97M-V_charge_on_them_e": -0.58, "ωB97M-V_chemical_potential_less_that_with_no_outer_waters_kJ_per_mol": -24.8}, {"hydrogen_bonds_given_to_the_outer_waters": 0, "hydrogen_bonds_taken_from_them": 8, "ωB97M-V_charge_on_them_e": -0.53, "ωB97M-V_chemical_potential_less_that_with_no_outer_waters_kJ_per_mol": -19.6}, {"hydrogen_bonds_given_to_the_outer_waters": 0, "hydrogen_bonds_taken_from_them": 8, "ωB97M-V_charge_on_them_e": -0.59, "ωB97M-V_chemical_potential_less_that_with_no_outer_waters_kJ_per_mol": -25.5}]}, {"species": "[Y(C₂O₄)(H₂O)₇]⁺", "spin": "singlet", "coordination_number": 9, "shape": "tricapped trigonal prismatic", "bonds_to_the_centre": [{"donor": "carboxyl O of C₂O₄", "B3LYP-D4_lengths_Å": [2.332, 2.364], "ωB97M-V_bond_orders": [0.38, 0.35]}, {"donor": "H₂O", "B3LYP-D4_lengths_Å": [2.434, 2.45, 2.453, 2.455, 2.478, 2.49, 2.521], "ωB97M-V_bond_orders": [0.3, 0.29, 0.29, 0.29, 0.27, 0.26, 0.25]}], "ωB97M-V_charges_e": {"Y": 1.41, "C₂O₄": -1.51, "H₂O, on average": 0.16}, "most_positive_proton": {"on": "O", "ωB97M-V_charge_e": 0.43, "B3LYP-D4_bond_length_Å": 0.969}, "ωB97M-V_levels_eV": {"highest filled": -9.694, "lowest empty": 0.408}, "ωB97M-V_dipole_D": 32.29, "ωB97M-V_SMD_solvation_energy_kJ_per_mol": -610.4, "B3LYP-D4_zero_point_energy_kJ_per_mol": 515.2, "symmetry_number": 0.5, "searched": {"relaxations by the learned potential": 220, "constitutions ranked by DFT": 32, "forms that DFT began to relax": 9}, "other_forms": [{"form": "[Y(C₂O₄)(H₂O)₆]⁺", "spin": "singlet", "shape": "square antiprismatic", "donors": {"carboxyl O of C₂O₄": 2, "H₂O": 6}, "free_energy_above_it_with_no_outer_waters_kJ_per_mol": {"ωB97M-V": -16.1, "PBE0-D3(BJ)": -22.8, "r²SCAN-D4": -15.2, "LC-ωPBE-D3(BJ)": -23.4}}, {"form": "[Y(C₂O₄)(H₂O)₅]⁺", "spin": "singlet", "shape": "capped trigonal prismatic", "donors": {"carboxyl O of C₂O₄": 2, "H₂O": 5}, "free_energy_above_it_with_no_outer_waters_kJ_per_mol": {"ωB97M-V": -11.6, "PBE0-D3(BJ)": -24.0, "r²SCAN-D4": -8.7, "LC-ωPBE-D3(BJ)": -25.3}}], "B3LYP-D4_harmonic_wavenumbers_cm⁻¹": "50i 43 49 53 64 89 99 106 114 118 130 136 140 144 155 162 165 173 182 191 194 207 209 218 226 240 241 250 259 264 269 277 304 317 342 349 358 376 380 426 460 474 489 494 496 522 541 581 595 601 774 866 901 1334 1444 1558 1560 1561 1570 1574 1580 1589 1657 1663 3753 3755 3756 3758 3762 3764 3765 3829 3832 3837 3841 3842 3845 3846", "B3LYP-D4_atoms_Å": "Y 0.000 0.000 0.000; O 1.617 -1.711 -0.211; C 1.415 -2.717 -0.965; O 2.177 -3.683 -1.117; C 0.060 -2.673 -1.756; O -0.654 -1.641 -1.523; O -0.227 -3.597 -2.528; O 1.860 0.323 1.536; O -0.389 -1.726 1.699; O -1.023 1.227 1.858; O 0.612 2.445 0.064; O -2.424 -0.514 0.244; O -1.224 1.325 -1.700; O 1.494 0.478 -1.889; H 2.637 -0.209 1.299; H 2.196 1.192 1.803; H -1.089 -1.588 2.355; H 0.390 -2.011 2.200; H -0.508 1.995 2.148; H -1.272 0.749 2.664; H 0.232 2.898 -0.706; H 1.560 2.648 0.036; H -3.023 0.245 0.326; H -2.728 -1.003 -0.538; H -2.112 1.603 -1.425; H -1.364 0.817 -2.515; H 1.765 1.393 -2.061; H 2.313 -0.041 -1.869", "forms_compared_with_outer_waters": {"about": "Each is from its own search, and as DFT left it. Their free energies are by ωB97M-V and the learned potential's vibrations, and are unsure by about 10 kJ/mol. ", "forms": [{"form": "[Y(C₂O₄)(H₂O)₇]⁺", "spin": "singlet", "shape": "capped square antiprismatic", "donors": {"carboxyl O of C₂O₄": 2, "H₂O": 7}, "free_energy_kJ_per_mol": 0}, {"form": "[Y(C₂O₄)(H₂O)₆]⁺", "spin": "singlet", "shape": "dodecahedral", "donors": {"carboxyl O of C₂O₄": 2, "H₂O": 6}, "free_energy_kJ_per_mol": 4}]}, "its_clusters_with_outer_waters": [{"hydrogen_bonds_given_to_the_outer_waters": 13, "hydrogen_bonds_taken_from_them": 7, "ωB97M-V_charge_on_them_e": 0.39, "B3LYP-D4_bonds_to_the_centre_Å": {"carboxyl O of C₂O₄": [2.387, 2.417], "H₂O": [2.387, 2.421, 2.423, 2.463, 2.517, 2.542, 2.584]}, "ωB97M-V_chemical_potential_less_that_with_no_outer_waters_kJ_per_mol": -26.8}], "the_first_cluster's_B3LYP-D4_atoms_Å": "Y 0.000 0.000 0.000; O 1.374 -1.985 -0.105; C 1.135 -2.894 -0.959; O 1.942 -3.755 -1.349; C -0.298 -2.839 -1.559; O -0.899 -1.734 -1.372; O -0.761 -3.830 -2.150; O 1.875 0.241 1.456; O -0.610 -1.544 1.765; O -0.841 1.473 1.860; O 0.760 2.463 -0.183; O -2.443 -0.030 0.311; O -1.146 1.217 -1.916; O 1.638 0.132 -1.777; H 2.783 -0.052 1.183; H 1.976 1.110 1.898; H -1.149 -1.160 2.493; H 0.150 -2.004 2.181; H -0.154 1.957 2.358; H -1.384 0.977 2.513; H -0.053 3.002 -0.260; H 1.300 2.677 -0.978; H -2.924 0.775 0.074; H -3.035 -0.782 0.065; H -1.625 1.942 -1.462; H -1.843 0.635 -2.309; H 1.941 1.003 -2.118; H 2.421 -0.460 -1.788; O -0.062 2.558 -4.097; H -0.593 3.358 -4.230; H -0.501 2.078 -3.354; O -3.473 -4.041 -1.792; H -2.510 -3.945 -2.003; H -3.927 -3.931 -2.641; O -4.218 -2.033 -0.125; H -5.033 -1.679 -0.513; H -3.944 -2.779 -0.725; O 3.846 -1.632 -1.752; H 3.420 -2.511 -1.666; H 4.492 -1.714 -2.470; O -1.950 3.141 -0.056; H -1.778 2.665 0.787; H -2.477 3.922 0.164; O -4.343 -1.825 2.660; H -4.318 -1.955 1.683; H -5.248 -1.538 2.852; O 2.127 2.713 -2.538; H 1.430 2.813 -3.235; H 2.927 3.158 -2.853; O -2.297 -0.236 3.493; H -2.211 -0.328 4.453; H -3.102 -0.756 3.233; O -2.811 -0.696 -2.965; H -3.675 -0.738 -2.527; H -2.222 -1.262 -2.409; O 4.365 -0.529 0.716; H 4.703 -1.218 1.307; H 4.265 -0.970 -0.161; O 1.569 2.818 2.391; H 1.442 3.000 1.432; H 2.118 3.531 2.748; O 1.790 -2.855 2.465; H 1.913 -2.573 1.531; H 2.355 -2.259 2.978"}], "run_times": ["a search by a learned potential (OrbMol-v2, with a cheap continuum), with single points by B3LYP-D4 in C-PCM water in PySCF, 3 runs (3 to 31 atoms): 18 to 387 s each on 8 vCPUs (AMD EPYC).", "relaxation of the likeliest forms by B3LYP-D4 in C-PCM water, in PySCF (28 atoms): 905 s on 8 vCPUs (AMD EPYC).", "a search by a learned potential (OrbMol-v2, with a cheap continuum), with single points and forces by B3LYP-D4 in C-PCM water in PySCF (31 atoms): 241 s on 8 vCPUs (Intel Xeon).", "relaxation of the likeliest forms by B3LYP-D4 in C-PCM water, in PySCF, 2 runs (3 to 6 atoms): 17 to 27 s each on 4 vCPUs (AMD EPYC).", "vibrations by B3LYP-D4 in C-PCM water, in PySCF, 2 runs (3 to 6 atoms): 5 to 36 s each on 4 vCPUs (AMD EPYC).", "def2-TZVPD single points in PySCF, in four functionals in SMD water, and in ωB97M-V also in C-PCM and a vacuum, 7 runs (3 to 28 atoms): 11 to 1,297 s each on 4 vCPUs (AMD EPYC, Intel Xeon).", "vibrations by B3LYP-D4 in C-PCM water, in PySCF, 5 runs (22 to 28 atoms): 688 to 1,782 s each on 16 vCPUs (AMD EPYC).", "a search of outer waters by a learned potential (OrbMol-v2, with a cheap continuum), 9 runs (42 to 64 atoms): 415 to 1,406 s each on 32 vCPUs (AMD EPYC, Intel Xeon).", "relaxation with outer waters by B3LYP-D4 in C-PCM water, in PySCF, 7 runs (42 to 64 atoms): 591 to 2,362 s each on 16 vCPUs (AMD EPYC, Intel Xeon).", "def2-TZVPD single points in PySCF, in three functionals in SMD water, 6 runs (61 to 64 atoms): 962 to 1,363 s each on 32 vCPUs (AMD EPYC, Intel Xeon).", "vibrations with outer waters by B3LYP-D4 in C-PCM water, in PySCF, 13 runs (42 to 64 atoms): 1,340 to 3,806 s each on 32 vCPUs (AMD EPYC, Intel Xeon).", "def2-TZVPD single points in PySCF, in three functionals in SMD water, 3 runs (42 atoms): 539 to 714 s each on 16 vCPUs (AMD EPYC).", "a search by a learned potential (OrbMol-v2, with a cheap continuum), with single points and forces by B3LYP-D4 in C-PCM water in PySCF (31 atoms): 981 s on 16 vCPUs (AMD EPYC).", "relaxation of the likeliest forms by B3LYP-D4 in C-PCM water, in PySCF (31 atoms): 1,922 s on 16 vCPUs (AMD EPYC).", "def2-TZVPD single points in PySCF, in four functionals in SMD water, and in ωB97M-V also in C-PCM and a vacuum, 3 runs (25 to 31 atoms): 523 to 792 s each on 8 vCPUs (AMD EPYC).", "relaxation with outer waters by B3LYP-D4 in C-PCM water, in PySCF, 2 runs (61 to 64 atoms): 778 to 1,125 s each on 32 vCPUs (AMD EPYC)."]}